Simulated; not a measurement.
{"step": "SiBrI* → SiI* + Br*", "face": "tetragonal MoSi₂(112)", "about": "Part of a network of reactions for the thermal atomic layer deposition of MoSi2 on itself. The slab was cut from the crystal at rev-vdW-DF2's lattice (a = 3.215, c = 7.867 Å), and is 8.3 Å thick, with its lowest 57% of atoms held and Si outermost. In rev-vdW-DF2 it had the lowest surface energy of 19 endings of 9 low-index faces that aren't polar, each in its smallest cell, at chemical potentials midway between those of the film's equilibria with its two neighbouring solids. In rev-vdW-DF2's tests of this slab with Cl, CO and an adatom, a finer k-mesh than the energies' moved an energy of adsorption by up to 0.02 eV (1.8%), a wider cell (where the site was the same) by 0.03 eV (2.3%), and more held layers by 0.09 eV (7.4%), where the percentages are of those energies' mean size. Its outer atoms shift off their symmetric places, in patterns that lie within 0.02 eV a cell of one another. The film is taken to be this form of the crystal, though it may grow in another, or be amorphous.", "method": "Plane-wave PAW DFT in our DFT code. rev-vdW-DF2 made the structures and vibrations, from starts that learned potentials proposed, and r²SCAN+rVV10, optB88-vdW and RPBE are single points on those structures. optB88-vdW is close kin to rev-vdW-DF2, so their agreement shows little, and RPBE has no dispersion, so it binds large fragments too weakly. A star marks what is adsorbed. Each fragment is alone in its cell on a clean face, where a film that grows is crowded and rough. Energies are electronic, with no zero-point energy unless they say so. The slab is Mo24Si60, with its lowest 48 atoms held, in a cell of 1.24 nm² by 25 Å, with a dipole correction. Its k-mesh is 2×2 shifted for structures and 3×3 for energies, which are extrapolated from a Gaussian smearing of 0.2 eV. Each energy had a search for lower electronic states. rev-vdW-DF2's also tested for a magnet, and the other methods have spin only where it found one. Wavenumbers are with the slab held still, so by the reduced mass the stretch of a bond to one of its atoms is too low, by up to about half where that atom is much the lighter. Reactants and products are each at their lowest found, and apart, from runs that aren't among those timed here. Atoms count as bonded within 1.22 times the sum of their covalent radii plus 0.1 Å, and hollows of different stacking aren't told apart.", "search": "The learned potential PET-MAD began 18 scans and 40 guesses with the bonds half made, and refined the lowest, which it also tried at 24 other places. Another learned potential climbed from 32 copies of the lowest tops. DFT tried 3 of the lowest paths, and a lower one may exist. Moves between sites and conformers are taken to be faster than the step. One calculator jumped between all these structures, which is the likely cause of any warning on its trajectory's energy.", "known_errors": ["Against 15 barriers of small molecules on Ru, Rh, Ir and NiAl, derived from measurements (three are those of functionals that match molecular beams, one of them RPBE), the mean absolute error was 0.41 eV (46% of the mean size) in rev-vdW-DF2, 0.50 (55%) in r²SCAN+rVV10, 0.35 (39%) in optB88-vdW and 0.16 (18%) in RPBE. On average rev-vdW-DF2 put the 7 from the gas 0.56 eV (77%) too low, the 5 splittings on the surface 0.29 eV (31%) too low and the 3 recombinations 0.28 eV (22%) too high. In rev-vdW-DF2, 29 differences between them of over 0.2 eV (0.87 on average) were 58% off, and 86% had the right sign. So rev-vdW-DF2 missed our pass mark (0.2 eV and 25%, with differences under 50% off and 85% right in sign). RPBE met it. Trends between faces are barely tested. No measured case had a halogen, a precursor or a large ligand, or was on Mo or a silicide.", "A random 162 steps were searched again on PET-MAD alone, about three times as hard and from another seed. In rev-vdW-DF2 its top was over 0.1 eV lower (about 14% of a typical barrier) in 24, and that much higher in 11. Only 10 of the lower ones were converged saddles that lead to the products, and those were at most 0.5 eV lower.", "As a test of the program alone, VASP made r²SCAN+rVV10 single points on the same structures for 1099 steps of smaller fragments without spin. Its barriers differed from our DFT code's by a mean 0.004 eV (0.6% of their mean size), and by at most 0.03."], "outcome": "The top is a saddle that was converged on DFT's forces, with a negative curvature along its mode. DFT relaxations from its two sides gave the structures before and after it. Those could stop at 0.05 eV/Å, so either may be a shelf and no true minimum.", "top_above_the_reactants_eV": {"rev-vdW-DF2": 0.16, "r²SCAN+rVV10": 0.22, "optB88-vdW": 0.18, "RPBE": 0.17, "range": "0.06 eV, 33% of their mean size (0.06 eV without RPBE)"}, "reaction_energy_eV": {"rev-vdW-DF2": -0.32, "r²SCAN+rVV10": -0.37, "optB88-vdW": -0.24, "RPBE": -0.47, "range": "0.23 eV, 66% of their mean size (0.13 eV without RPBE)", "signs": "agree"}, "rates": {"about": "By transition-state theory, at kT/h over the highest in free energy of the top and the two sides, with no tunnelling, diffusion or count of equivalent paths. Where two fragments meet, a constant is per site, and is to be multiplied by both coverages. The adsorbate's atoms vibrate harmonically on a rigid slab, with imaginary modes and those under 50 cm⁻¹ raised to that, which understates the entropy of what is loosely bound.", "°C": [200, 300, 400], "forward": {"rev-vdW-DF2_zero_point_change_to_the_top_eV": -0.01, "rev-vdW-DF2_prefactor_over_the_top_at_300_°C_per_s": "1.7e+12", "log10_rate_constant_per_s": {"rev-vdW-DF2": [10.7, 11.0, 11.2], "r²SCAN+rVV10": [10.0, 10.4, 10.7], "optB88-vdW": [10.4, 10.8, 11.0], "RPBE": [10.5, 10.8, 11.0], "range": [0.7, 0.6, 0.5], "range_without_RPBE": [0.7, 0.6, 0.5]}}, "backward": {"rev-vdW-DF2_zero_point_change_to_the_top_eV": 0.0, "rev-vdW-DF2_prefactor_over_the_top_at_300_°C_per_s": "1.1e+12", "log10_rate_constant_per_s": {"rev-vdW-DF2": [7.0, 7.9, 8.5], "r²SCAN+rVV10": [5.8, 6.9, 7.6], "optB88-vdW": [7.6, 8.3, 8.9], "RPBE": [5.2, 6.4, 7.3], "range": [2.4, 1.9, 1.6], "range_without_RPBE": [1.8, 1.4, 1.3]}}}, "in_rev-vdW-DF2": {"apart": {"SiBrI*": "Si to 1 Mo and 1 Si", "Br*": "Br to 1 Si", "SiI*": "Si to 1 Mo and 4 Si"}, "along_the_path": {"before": {"eV_against_the_top_on_the_structures_mesh": -0.13, "parting_Br1–Si2_Å": 2.3, "bonded": "Si to 1 Mo and 1 Si"}, "top": {"eV_against_the_top_on_the_structures_mesh": 0.0, "parting_Br1–Si2_Å": 2.45, "bonded": "Br to 1 Si; Si to 1 Mo and 2 Si"}, "after": {"eV_against_the_top_on_the_structures_mesh": -0.47, "parting_Br1–Si2_Å": 3.83, "bonded": "Br to 1 Si; Si to 1 Mo and 2 Si"}}, "at_the_top": {"bonds_to_the_slab_Å": {"Br1–Si(s)": [2.8], "Si2–Si(s)": [2.36, 2.78], "Si2–Mo(s)": [2.5]}, "own_bonds_Å": {"Br1–Si2": 2.45, "Si2–I3": 2.52}, "bader_charge_e": -0.32, "bader_charges_e": {"Br1": -0.53, "Si2": 0.63, "I3": -0.41}, "work_function_eV": {"clean": 4.58, "with_it": 4.79}, "d_band_centre_of_the_bonded_atoms_when_clean_eV": -0.28, "largest_move_of_a_slab_atom_Å": 0.41, "wavenumbers_cm-1": "32i 23 38 72 83 119 242 274 382", "structure_Å": "Br1 0.00 0.00 2.48; Si2 0.15 2.15 1.31; I3 -1.31 3.48 2.87; Si(s) -1.22 -0.21 -0.03; Mo(s) -0.02 1.66 -1.14; Si(s) -0.82 4.03 -0.50; Si(s) 2.07 3.04 0.27"}}, "doubts": ["Some of these results are doubtful; see the notes after them."], "notes_on_the_results": {"doubts": ["SiI* moves distant atoms of the slab by up to 0.43 Å, so its energy may include a change of the face itself."]}, "run_times": ["a search for a fragment's poses with the learned potential PET-MAD (87 atoms): 326 s on 16 vCPUs (AMD EPYC).", "a search for a step's saddles with the learned potential PET-MAD (87 atoms): 746 s on 16 vCPUs (AMD EPYC).", "rev-vdW-DF2 search for a saddle and its ends in our DFT code, with the learned potential PET-MAD choosing the steps, 2 runs (87 atoms): 242 to 932 s each on 16 vCPUs (AMD EPYC).", "rev-vdW-DF2 relaxation of a slab in our DFT code (84 atoms): 23 s on 16 vCPUs (AMD EPYC).", "rev-vdW-DF2 single point on a slab in our DFT code, with a search for lower electronic states, 3 runs (84 to 87 atoms): 16 to 187 s each on 16 vCPUs (AMD EPYC).", "r²SCAN+rVV10 single point on a slab in our DFT code, with a search for lower electronic states, 2 runs (84 to 87 atoms): 92 to 142 s each on 16 vCPUs (AMD EPYC).", "optB88-vdW single point on a slab in our DFT code, with a search for lower electronic states, 2 runs (84 to 87 atoms): 29 to 32 s each on 16 vCPUs (AMD EPYC).", "RPBE single point on a slab in our DFT code, with a search for lower electronic states, 2 runs (84 to 87 atoms): 31 to 41 s each on 16 vCPUs (AMD EPYC).", "searches for saddles and their ends with a learned potential, and not DFT (87 atoms): 6 s on one shared H100.", "rev-vdW-DF2 force constants of an adsorbate by finite differences in our DFT code (87 atoms): 180 s on 16 vCPUs (AMD EPYC)."]}